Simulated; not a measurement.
{"formula": "TaFeB2", "space_group": "Pnma", "property": "magnetic ground state among collinear orders", "method": {"name": "r²SCAN", "program": "dft", "known_error": "On metals of V to Ni other than oxides and halides in our tests, it told rightly whether a magnet has a net moment or is an antiferromagnet in 82 of 96, made strong magnets' net moments 14% too large on average, and gave moments to 13 of 22 that have no magnetic order. Its competing phases and elements may have used any of our builds. Put on one zero, their energies agreed within 0.13 meV per atom in nine of ten, but about one magnetic run in fifty ended in another state."}, "notes": ["The moments are spins alone, and a site's is that within a sphere whose radius is about 0.4 of its atom's shortest bond.", "The values with spin–orbit coupling rest on a further run, with no atom moved and the spins started along c. All the others leave it out.", "Plain r²SCAN's moments in the antiferromagnetic metals that we tested were about right where the measured ones are large, but 1 to 2 μB too high where those are about 2 μB or less. Plain r²SCAN also gives moments, small or large, to many metals that have no magnetic order."], "caution": "Some of these results are doubtful; see the notes after them.", "values": {"magnetic_order": "antiferromagnetic", "kind_of_order_is_decided_in_this_method": true, "net_moment_μB_per_formula_unit": 0.0, "site_moments_μB": {"Ta": [0.03, -0.03], "Fe": [2.07, -2.07]}, "with_spin_orbit": {"sizes_of_spin_moments_μB": {"Fe": 2.07}}, "without_it_on_the_same_k_points": {"sizes_of_spin_moments_μB": {"Fe": 2.07}}, "list_of_orders": [{"order": "the ground state's order (spins opposed in none of the Fe–Fe pairs at 2.36 Å, all at 3.84 Å, none at 6.63 Å and all at 6.66 Å)", "energy_meV_per_magnetic_atom": -104}, {"order": "spins opposed in none of the Fe–Fe pairs at 2.36 Å, half at 3.84 Å, all at 6.63 Å and half at 6.66 Å", "energy_meV_per_magnetic_atom": -25}, {"order": "parallel spins", "energy_meV_per_magnetic_atom": 0}, {"order": "spins opposed in half of the Fe–Fe pairs at 2.36 Å, half at 3.84 Å, half at 6.63 Å and half at 6.66 Å (1.6 μB on Fe)", "energy_meV_per_magnetic_atom": 160}, {"order": "spins opposed in all of the Fe–Fe pairs at 2.36 Å, all at 3.84 Å, all at 6.63 Å and all at 6.66 Å (1.4 μB on Fe)", "energy_meV_per_magnetic_atom": 172}]}, "structure": {"cell": {"a": 6.132, "b": 3.062, "c": 8.246}, "sites": [["Ta", "4c", 0.1368, 0.25, 0.1343], ["Fe", "4c", 0.4909, 0.25, 0.8902], ["B", "4c", 0.1633, 0.25, 0.8305], ["B", "4c", 0.25, 0.25, 0.4239]], "relaxed_in": "r²SCAN", "starting_structure": "a calculated one from the Open Quantum Materials Database"}, "ground_state": {"method": "r²SCAN", "program": "dft", "energy_above_hull_meV_per_atom": 0}, "notes_on_the_results": {"notes": ["By their coarse meshes of k-points, the list's energies can be several meV off.", "Spins are parallel out to 3.06 Å, and opposed in all of the Fe–Fe pairs at 3.84 Å and in all at 4.91 Å. The spins form alternating (100) layers, 3.1 Å apart.", "This is the lowest state found from 18 collinear starts. The list's distances and energies, per Fe, are from rougher runs with fewer k-points, on the structure relaxed from parallel spins. With the two compared states relaxed and with the full k-points, this state lies 106 meV per Fe below parallel spins. The list leaves out further states, from +162 up."]}}